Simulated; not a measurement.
{"formula": "BaSr3Pt", "space_group": "Cmc2_1", "property": "electric field gradients and quadrupole couplings", "method": {"name": "r²SCAN+rVV10", "program": "dft", "known_error": "These runs use's own PAW data, which differ from the ground state's."}, "notes": ["The gradients are for atoms at rest. Vzz is the tensor's principal value of largest size. A coupling is the size of eQVzz/h, for the isotope's tabulated quadrupole moment Q (Stone, IAEA, INDC(NDS)-0833, 2021). A site's number counts its element's sites in the structure's order.", "Spin–orbit coupling is left out, which can move the gradients at and beside Pt. In our tests it moved some heavy elements' by next to nothing, and Bi's in Bi₂Se₃ by over half.", "We haven't compared a gradient at Pt with measurement, so the known error doesn't cover it."], "caution": "Some of these results are doubtful; see the notes after them.", "structure": {"cell": {"a": 8.578, "b": 15.205, "c": 7.16}, "sites": [["Ba", "4a", 0, 0.0847, 0], ["Sr", "4a", 0, 0.4151, 0.4464], ["Sr", "8b", 0.2465, 0.3261, 0.9739], ["Pt", "4a", 0, 0.2498, 0.2276]], "relaxed_in": "r²SCAN+rVV10", "starting_structure": "a calculated one from the Open Quantum Materials Database"}, "values": {"sites": {"Ba": {"Vzz_1e21_V_per_m2": -2.99, "asymmetry": 0.82, "isotope": "137Ba", "quadrupole_coupling_size_MHz": 17.1, "highest_NQR_line_MHz": 9.44}, "Sr1": {"Vzz_1e21_V_per_m2": -3.91, "asymmetry": 0.3, "isotope": "87Sr", "quadrupole_coupling_size_MHz": 28.8, "highest_NQR_line_MHz": 4.77}, "Sr2": {"Vzz_1e21_V_per_m2": -5.82, "asymmetry": 0.24, "isotope": "87Sr", "quadrupole_coupling_size_MHz": 42.9, "highest_NQR_line_MHz": 7.12}, "Pt": {"Vzz_1e21_V_per_m2": 11.0, "asymmetry": 0.26, "Vzz_axis": "along its bonds to Ba and Sr"}}}, "ground_state": {"method": "r²SCAN+rVV10", "program": "dft", "energy_above_hull_meV_per_atom": 3, "magnetic_order": null}, "notes_on_the_results": {"notes": ["By Löwdin's projections in the DFT code, Pt's d orbitals hold 9.17 electrons, and dxy + dx²−y² − (dxz + dyz)/2 − dz² is +0.03, with z along the axis of Vzz. These counts move charge from anions to cations, so they compare only between sites with like neighbours, and to about 0.03 electron. A positive imbalance makes Vzz more positive, but uneven p orbitals, which aren't counted, often outweigh it.", "The gradient at Pt is what is left of large parts that cancel.", "At Ba, Sr1 and Sr2, a coarser mesh of k-points may change the gradient by up to a quarter, or by 0.04 × 10²¹ V/m² where it is small.", "Where the asymmetry is near 1, Vzz's sign and axis say little."]}, "run_times": {"this_property": ["r²SCAN+rVV10 single point with electric field gradients (10 atoms, 840 k-points): 5.9 min on 4 vCPUs (Intel Xeon).", "r²SCAN+rVV10 single point with electric field gradients on a coarser k-mesh as a check (10 atoms, 420 k-points): 2.2 min on 4 vCPUs (Intel Xeon).", "r²SCAN+rVV10 single point (10 atoms, 192 k-points): 26 s on 16 vCPUs (AMD EPYC).", "Together these used 40 vCPU-minutes."]}}